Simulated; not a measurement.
{"material": "amorphous Sm₀.₇Mg₀.₃O₁.₃₅ on GaN", "family": "amorphous insulators on GaN and silicon carbide", "design": {"channel": "GaN", "host": "Sm", "guest": "Mg", "share": 0.3, "nitrogen": 0}, "what": "one cell of amorphous Sm₀.₇Mg₀.₃O₁.₃₅", "formula": "Mg13Sm30O58", "method": "Quenched from the melt with the learned potential PET-MAD, which also gave the vibrations, and relaxed with its cell in r²SCAN (our DFT code). The gap with vibrations is from one snapshot, so its difference from the gap at rest is noisy. A gap is at Γ. It passes over one filled level for every 20 anions, and up to as many empty ones that are spread over fewer than ten atoms. The optical permittivity is from r²SCAN in VASP.", "check_against_measurements": {"summary": "Barriers for holes were compared with 18 photoemission values from three groups, mostly of simple oxides on GaN. A change of insulator within one group's values was 0.63 eV off, against 1.03 eV for predicting no change, but among the metal oxides alone it was hardly better than predicting no change. Barriers for electrons failed the same check (1.6 eV off, no better than no change), and oxynitrides, the interface's own dipole and the other properties are unchecked.", "properties": {"barrier for holes": {"bar": "missed, with an error in a change of 0.63 eV, where 0.5 was allowed and predicting no change gives 1.03", "least_change_taken_as_resolved": "0.65 eV"}}, "failed": {"barrier for electrons": "an error in a change of 1.63 eV, against a bar of 0.50 and 1.60 for predicting no change"}}, "known_limit": "Against 12 measured cases on GaN and SiC, ten of this method's conduction edges were within about 0.8 eV, as often high as low. MgO's was about 3 eV too low, and that of an oxide of Al and Ti 1.5 eV too high. So a change in the barrier for electrons between insulators was no better than predicting none. Where our DFT code holds a lanthanide's 4f shell in the core, it uses pslibrary's PAW files with an added f projector. That projector was set by agreement with VASP, so a repeat in VASP isn't wholly independent.", "caveats": ["The learned potential treated Sm as Y. DFT has Sm with its 4f shell in the core, so the edges leave out any 4f levels.", "By our own rule, a cell is partly crystallised if its cations' strongest Bragg peak is over half a perfect crystal's. Glassy ones have 0.15 to 0.4 of it, and some lie between.", "The hybrid's gaps of these glasses can miss those of real films by about 2 eV either way. Silica's is 9.9 eV against a measured 8.9 (Afanas'ev and Stesmans, 2000), and MgO's barriers on GaN are 2.3 eV for holes and 0.1 for electrons, against a measured 1.2 and 2.8 (Supardan and colleagues, 2019)."], "quench_ps": 14.1, "partly_crystallised": false, "density_g_cm3": 6.081, "optical_permittivity_zz": 3.686, "gap_ev": {"r2scan": 3.735, "hse06": 4.697, "dielectric_dependent_pbe0": 5.613, "dielectric_dependent_pbe0_with_vibrations": 5.396}, "cations": {"Mg": {"anions_around": 4.308, "median_bond_angstrom": 1.991}, "Sm": {"anions_around": 5.867, "median_bond_angstrom": 2.344}}, "largest_force_left_ev_angstrom": 0.028, "structure_from_learned_potential": {"lattice_angstrom": [[11.394, 0.0, 0.0], [0.0, 11.394, 0.0], [0.0, 0.0, 11.394]], "sites_fractional": [["O", 0.0787, 0.5474, 0.8153], ["Mg", 0.5618, 0.9238, 0.7192], ["Sm", 0.3217, 0.2571, 0.5955], ["O", 0.8967, 0.5104, 0.5714], ["Mg", 0.3769, 0.5692, 0.5932], ["O", 0.4857, 0.2563, 0.4934], ["O", 0.5275, 0.3399, 0.9711], ["Mg", 0.6652, 0.4298, 0.8792], ["O", 0.7962, 0.7489, 0.5653], ["O", 0.5274, 0.6485, 0.6468], ["Sm", 0.454, 0.5007, 0.066], ["O", 0.7396, 0.1565, 0.5336], ["O", 0.6434, 0.061, 0.7857], ["O", 0.8903, 0.2392, 0.7316], ["Sm", 0.0439, 0.1576, 0.6489], ["Sm", 0.4312, 0.7956, 0.4381], ["O", 0.0639, 0.2797, 0.207], ["O", 0.8948, 0.9564, 0.0742], ["Sm", 0.0736, 0.4392, 0.5471], ["O", 0.7197, 0.7905, 0.0627], ["O", 0.8205, 0.2619, 0.2192], ["Sm", 0.4296, 0.0708, 0.1609], ["O", 0.5538, 0.925, 0.5482], ["Sm", 0.1634, 0.7114, 0.8838], ["O", 0.9576, 0.4641, 0.0351], ["O", 0.4644, 0.9428, 0.3114], ["O", 0.6704, 0.3949, 0.7098], ["O", 0.9849, 0.7375, 0.9652], ["O", 0.2084, 0.5731, 0.5383], ["O", 0.4909, 0.6673, 0.1787], ["Sm", 0.7237, 0.9575, 0.9423], ["Sm", 0.5134, 0.1745, 0.8768], ["Sm", 0.9293, 0.4266, 0.2159], ["O", 0.8733, 0.9657, 0.8167], ["O", 0.6068, 0.0897, 0.0385], ["O", 0.1551, 0.3221, 0.6897], ["O", 0.5602, 0.419, 0.211], ["Sm", 0.2676, 0.9731, 0.6803], ["O", 0.319, 0.6295, 0.9789], ["Sm", 0.5931, 0.8325, 0.2013], ["Sm", 0.9427, 0.3073, 0.9141], ["O", 0.7361, 0.9774, 0.3611], ["O", 0.1397, 0.0695, 0.7958], ["O", 0.403, 0.8897, 0.7922], ["Sm", 0.0333, 0.9672, 0.9279], ["Mg", 0.791, 0.0931, 0.7002], ["O", 0.6146, 0.7477, 0.3715], ["Sm", 0.9155, 0.6508, 0.4204], ["Sm", 0.6128, 0.5608, 0.3314], ["Mg", 0.2116, 0.3144, 0.1209], ["O", 0.0437, 0.5126, 0.3577], ["Sm", 0.4189, 0.3245, 0.3177], ["Sm", 0.2408, 0.5534, 0.3476], ["O", 0.2034, 0.1032, 0.536], ["Sm", 0.461, 0.6984, 0.818], ["O", 0.2049, 0.8674, 0.0018], ["O", 0.2954, 0.1938, 0.2346], ["Sm", 0.9322, 0.8443, 0.6692], ["Sm", 0.1189, 0.8736, 0.3909], ["O", 0.7894, 0.5805, 0.8357], ["O", 0.3946, 0.4181, 0.6756], ["O", 0.9908, 0.7794, 0.2919], ["O", 0.9886, 0.2668, 0.4913], ["Sm", 0.323, 0.7567, 0.1278], ["Mg", 0.6965, 0.8521, 0.4738], ["O", 0.015, 0.1505, 0.9938], ["O", 0.2727, 0.846, 0.5358], ["Mg", 0.3505, 0.9425, 0.9446], ["O", 0.3585, 0.1064, 0.981], ["Sm", 0.6566, 0.2687, 0.1193], ["Mg", 0.1798, 0.721, 0.6179], ["Sm", 0.8027, 0.3341, 0.5732], ["Mg", 0.5466, 0.3893, 0.593], ["Mg", 0.8654, 0.0683, 0.4364], ["Mg", 0.941, 0.5779, 0.9096], ["O", 0.924, 0.0121, 0.5879], ["O", 0.5667, 0.5756, 0.9249], ["O", 0.3063, 0.4457, 0.1941], ["Sm", 0.5866, 0.0876, 0.4302], ["Mg", 0.6948, 0.6863, 0.9293], ["O", 0.7658, 0.3122, 0.9629], ["O", 0.8101, 0.5888, 0.2649], ["Sm", 0.7151, 0.5913, 0.6529], ["O", 0.2464, 0.3522, 0.4333], ["O", 0.2216, 0.3326, 0.9498], ["O", 0.3674, 0.1458, 0.7456], ["O", 0.2563, 0.7517, 0.3076], ["Mg", 0.2414, 0.1797, 0.8779], ["Sm", 0.1407, 0.2025, 0.3653], ["O", 0.5433, 0.1825, 0.2637], ["O", 0.1159, 0.8366, 0.7455], ["O", 0.2918, 0.6483, 0.7398], ["Sm", 0.9406, 0.1231, 0.1695], ["O", 0.6664, 0.4657, 0.4902], ["O", 0.6363, 0.8131, 0.8306], ["Sm", 0.2421, 0.4536, 0.8061], ["Sm", 0.8988, 0.77, 0.1312], ["O", 0.0192, 0.0471, 0.334], ["O", 0.4472, 0.8883, 0.0754], ["O", 0.039, 0.7678, 0.5256], ["O", 0.4248, 0.5755, 0.4209]]}, "structure_after_r2scan": {"lattice_angstrom": [[11.713, 0.097, 0.131], [0.097, 11.614, -0.035], [0.131, -0.035, 11.553]], "sites_fractional": [["O", 0.0749, 0.5503, 0.7935], ["Mg", 0.5663, 0.9207, 0.72], ["Sm", 0.3205, 0.259, 0.5985], ["O", 0.888, 0.5167, 0.5753], ["Mg", 0.3725, 0.5654, 0.5877], ["O", 0.4907, 0.2599, 0.5009], ["O", 0.5367, 0.3383, 0.9665], ["Mg", 0.6689, 0.4284, 0.8757], ["O", 0.7919, 0.7521, 0.5615], ["O", 0.5165, 0.6494, 0.6307], ["Sm", 0.4528, 0.4948, 0.0598], ["O", 0.7472, 0.1482, 0.5316], ["O", 0.6459, 0.055, 0.781], ["O", 0.8826, 0.2368, 0.7307], ["Sm", 0.0421, 0.1533, 0.6511], ["Sm", 0.4284, 0.8, 0.4426], ["O", 0.0662, 0.2807, 0.2023], ["O", 0.8894, 0.9557, 0.0753], ["Sm", 0.0701, 0.4519, 0.5716], ["O", 0.7187, 0.7855, 0.0544], ["O", 0.8225, 0.2709, 0.2187], ["Sm", 0.4298, 0.0741, 0.1661], ["O", 0.5504, 0.923, 0.5517], ["Sm", 0.1619, 0.7135, 0.8811], ["O", 0.9685, 0.4732, 0.0254], ["O", 0.4668, 0.9455, 0.3167], ["O", 0.6652, 0.3961, 0.7083], ["O", 0.979, 0.7387, 0.9541], ["O", 0.2108, 0.5787, 0.5392], ["O", 0.4891, 0.6649, 0.1758], ["Sm", 0.726, 0.9541, 0.9414], ["Sm", 0.5137, 0.1721, 0.8738], ["Sm", 0.9331, 0.4314, 0.2087], ["O", 0.8757, 0.9742, 0.8162], ["O", 0.6058, 0.0882, 0.0369], ["O", 0.1529, 0.3213, 0.7038], ["O", 0.5605, 0.4186, 0.2047], ["Sm", 0.2705, 0.9742, 0.6863], ["O", 0.3172, 0.6232, 0.9716], ["Sm", 0.5901, 0.8276, 0.1978], ["Sm", 0.9464, 0.3095, 0.9088], ["O", 0.7375, 0.9662, 0.3653], ["O", 0.1429, 0.0758, 0.8023], ["O", 0.4115, 0.8936, 0.7979], ["Sm", 0.0335, 0.9687, 0.9279], ["Mg", 0.7918, 0.0913, 0.6985], ["O", 0.6089, 0.7446, 0.3723], ["Sm", 0.9133, 0.653, 0.4189], ["Sm", 0.6138, 0.5566, 0.3302], ["Mg", 0.2172, 0.3142, 0.1252], ["O", 0.0406, 0.5101, 0.3628], ["Sm", 0.4203, 0.3346, 0.3252], ["Sm", 0.2334, 0.5525, 0.3479], ["O", 0.2051, 0.1049, 0.5378], ["Sm", 0.4589, 0.6969, 0.8107], ["O", 0.2078, 0.8676, 0.9982], ["O", 0.297, 0.2014, 0.2384], ["Sm", 0.9261, 0.8364, 0.676], ["Sm", 0.1174, 0.8768, 0.3964], ["O", 0.7912, 0.576, 0.8358], ["O", 0.3928, 0.4232, 0.6786], ["O", 0.0001, 0.7772, 0.2877], ["O", 0.9953, 0.2792, 0.5039], ["Sm", 0.3199, 0.751, 0.1274], ["Mg", 0.6885, 0.8462, 0.4735], ["O", 0.0093, 0.152, 0.995], ["O", 0.2661, 0.8489, 0.5384], ["Mg", 0.3525, 0.942, 0.95], ["O", 0.3589, 0.1037, 0.9823], ["Sm", 0.6588, 0.2681, 0.1181], ["Mg", 0.1794, 0.7251, 0.6174], ["Sm", 0.8025, 0.332, 0.5686], ["Mg", 0.5451, 0.3957, 0.5927], ["Mg", 0.8628, 0.0475, 0.4405], ["Mg", 0.9418, 0.58, 0.8978], ["O", 0.9263, 0.0033, 0.5885], ["O", 0.5684, 0.5741, 0.916], ["O", 0.3039, 0.4462, 0.1919], ["Sm", 0.5884, 0.0878, 0.4341], ["Mg", 0.6928, 0.6817, 0.9245], ["O", 0.7721, 0.3235, 0.9648], ["O", 0.8139, 0.5986, 0.2562], ["Sm", 0.7111, 0.5943, 0.6542], ["O", 0.2434, 0.3562, 0.4403], ["O", 0.236, 0.3304, 0.9568], ["O", 0.3657, 0.1474, 0.7491], ["O", 0.2619, 0.7535, 0.314], ["Mg", 0.2459, 0.1799, 0.8816], ["Sm", 0.1368, 0.2116, 0.37], ["O", 0.5454, 0.1845, 0.2673], ["O", 0.1147, 0.843, 0.7454], ["O", 0.2887, 0.6554, 0.7347], ["Sm", 0.9388, 0.124, 0.1743], ["O", 0.6683, 0.4653, 0.4899], ["O", 0.6453, 0.8031, 0.8163], ["Sm", 0.2448, 0.4556, 0.8133], ["Sm", 0.8969, 0.7649, 0.1297], ["O", 0.0135, 0.0513, 0.342], ["O", 0.4419, 0.8856, 0.0791], ["O", 0.0384, 0.7629, 0.5282], ["O", 0.4256, 0.5369, 0.4169]]}, "run_times": ["r²SCAN and HSE06 on the channel's crystal in our DFT code (4 atoms): 11 s on 16 vCPUs (Intel Xeon).", "melt, quench and vibrations of the glass with PET-MAD, 6 runs (101 atoms): 1,497 to 2,161 s each on 4 vCPUs (AMD EPYC).", "r²SCAN relaxation of the glass in our DFT code, 6 runs (101 atoms): 133 to 347 s each on 16 vCPUs (Intel Xeon).", "levels of the glass in our DFT code, once with HSE06 and twice with dielectric-dependent PBE0, 6 runs (101 atoms): 343 to 809 s each on 16 vCPUs (Intel Xeon).", "melt and quench of the insulator on the channel with PET-MAD, 10 runs (285 atoms): 1,226 to 1,801 s each on 16 vCPUs (AMD EPYC, Intel Xeon).", "r²SCAN relaxation of the stack in our DFT code, 10 runs (375 atoms): 490 to 1,207 s each on 16 vCPUs (Intel Xeon)."]}